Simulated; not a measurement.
{"material": "amorphous Y₂O₃ on monolayer MoS₂", "family": "amorphous insulators on monolayer channels", "design": {"channel": "MoS2", "host": "Y", "guest": null, "share": 0.3, "nitrogen": 0}, "what": "one periodic stack of amorphous Y₂O₃ and monolayer MoS₂, with two interfaces", "formula": "Mo12Y44H8O70S24", "method": "A stack is periodic, with one perfect trigonal prismatic sheet of 12 formula units between the two faces of a film of the insulator. The film was melted and quenched alone by the learned potential PET-MAD, with every mass set to 25 u, and four hydrogens on each face, which extra anions balance (two H₂O in an oxide). Restraints kept it within 21 Å, the anions apart, and each hydrogen on an anion near its face. That potential, with D3's dispersion, laid the sheet on the film and set the stack's height. Then r²SCAN+rVV10 relaxed its atoms for up to about eight steps at Γ, and r²SCAN at one other k-point lined up the sheet and the film's middle by the potentials at their atoms. The insulator's edges are medians over 6 cells of the glass alone, which PET-MAD quenched and r²SCAN relaxed. They are from PBE0 with 1/ε∞ of exact exchange, in one snapshot of PET-MAD's zero-point and 300 K vibrations. The sheet is cut from the 2H crystal, as r²SCAN+rVV10 relaxes that. Its edges are the free sheet's in HSE06, each moved as spin–orbit coupling moves r²SCAN's. The code is our DFT code, but for the crystal, the spin–orbit shifts and the glass's ε∞, which are VASP's.", "check_against_measurements": {"summary": "This method failed its check, against 20 barriers for holes by photoemission on MoS₂ and WS₂ of one or more layers. A change of insulator was 1.31 eV off (root mean square), where 0.5 was allowed and predicting no change gives 1.28. The values were 1.0 eV off, and the worst, one each of TiO₂ and ZnO, 2.5 eV. Three changes of channel on silica were 0.95 eV off, against 0.57. Six conduction edges by internal photoemission were from 0.4 eV too low to 1.4 eV too high. These figures are from before hydrogen was tethered to the anions in the melt. The channel's gap, which the barrier for electrons subtracts, is unchecked, as are the density, the permittivity and the bonds.", "properties": {}}, "caveats": ["The barriers rest on the dipoles of the film's faces, which the potential and the assumed amount of hydrogen set, and the standard errors leave that out. The potential feels no long-range field, and nothing keeps a film unpolarised. So a stack's barriers are for the film's middle, between faces whose own can differ by 2 eV. An insulator that is grown on a sheet may meet it quite differently, and its screening of the sheet's gap isn't included.", "A stack has a gap if r²SCAN gives it over 0.3 eV at its one k-point. The others are averaged in, and the mean is unsound if they are the majority.", "By our own rule, a cell is partly crystallised if its cations' strongest Bragg peak is over half a perfect crystal's. Glassy ones have 0.15 to 0.4 of it, and some lie between.", "The hybrid's gaps of these glasses can miss those of real films by about 2 eV either way. Silica's is 9.9 eV against a measured 8.9 (Afanas'ev and Stesmans, 2000).", "The quick quench leaves defects in some films, such as molecules of water, or silicon with under four anions."], "caution": "Some of these results are doubtful; see the notes after them.", "this_stack": {"electron_barrier_ev": 3.86, "hole_barrier_ev": -0.485, "r2scan_gap_at_one_k_point_ev": 0.533}, "mean_of_all_stacks": {"electron_barrier_ev": 3.442, "hole_barrier_ev": -0.067, "percent_with_a_gap": 93.75}, "partly_crystallised": false, "strongest_bragg_peak_of_the_cations": 0.336, "closest_pair_across_without_hydrogen": {"atoms": "S–Y", "angstrom": 2.87}, "hydrogens_on_no_anion": 0, "oxygens_with_two_or_more_hydrogens": 0, "quench_ps": 14.7, "structure_from_learned_potential": {"lattice_angstrom": [[11.0, 0.0, 0.0], [-5.5, 9.526, 0.0], [0.0, 0.0, 23.876]], "sites_fractional": [["Mo", 0.1534, 0.6482, 0.0594], ["S", 0.8206, 0.3155, 0.9939], ["S", 0.8212, 0.3158, 0.1249], ["Mo", 0.321, 0.9822, 0.0603], ["S", 0.987, 0.6483, 0.9941], ["S", 0.987, 0.6463, 0.1251], ["Mo", 0.1532, 0.1474, 0.0608], ["S", 0.8211, 0.8138, 0.9947], ["S", 0.8191, 0.8129, 0.1248], ["Mo", 0.3217, 0.48, 0.06], ["S", 0.9882, 0.1473, 0.9943], ["S", 0.9864, 0.1484, 0.1254], ["Mo", 0.4859, 0.8123, 0.0596], ["S", 0.1561, 0.4815, 0.9954], ["S", 0.1525, 0.4791, 0.1237], ["Mo", 0.488, 0.3148, 0.0603], ["S", 0.1528, 0.9807, 0.9958], ["S", 0.1544, 0.9814, 0.1261], ["Mo", 0.653, 0.6469, 0.0599], ["S", 0.3199, 0.312, 0.9959], ["S", 0.3215, 0.3145, 0.1253], ["Mo", 0.823, 0.9815, 0.0594], ["S", 0.4874, 0.6469, 0.9942], ["S", 0.4866, 0.6472, 0.1253], ["Mo", 0.6559, 0.1503, 0.0596], ["S", 0.321, 0.8162, 0.9941], ["S", 0.3212, 0.8159, 0.1243], ["Mo", 0.8206, 0.4815, 0.0594], ["S", 0.4892, 0.1482, 0.9955], ["S", 0.4891, 0.1487, 0.1253], ["Mo", 0.987, 0.8134, 0.0606], ["S", 0.6533, 0.4818, 0.9949], ["S", 0.6547, 0.4819, 0.1251], ["Mo", 0.9861, 0.3129, 0.0592], ["S", 0.6541, 0.9799, 0.995], ["S", 0.6539, 0.9824, 0.123], ["O", 0.687, 0.4092, 0.8561], ["Y", 0.7721, 0.0064, 0.588], ["O", 0.0823, 0.4431, 0.312], ["O", 0.48, 0.6828, 0.7271], ["Y", 0.7633, 0.6751, 0.5573], ["O", 0.2736, 0.8742, 0.6164], ["Y", 0.8129, 0.9864, 0.8443], ["Y", 0.8276, 0.6417, 0.811], ["O", 0.6305, 0.4881, 0.4066], ["O", 0.8246, 0.2422, 0.6264], ["Y", 0.7443, 0.3166, 0.5572], ["O", 0.3691, 0.4216, 0.8695], ["Y", 0.8257, 0.4664, 0.692], ["O", 0.8645, 0.6906, 0.7171], ["O", 0.3835, 0.2153, 0.2571], ["O", 0.1749, 0.9814, 0.7157], ["Y", 0.547, 0.3416, 0.325], ["Y", 0.0721, 0.6833, 0.5411], ["Y", 0.1541, 0.6457, 0.8196], ["Y", 0.088, 0.7809, 0.6741], ["O", 0.6908, 0.0974, 0.8703], ["O", 0.6788, 0.8984, 0.3771], ["Y", 0.1827, 0.173, 0.6869], ["O", 0.7133, 0.4653, 0.6113], ["Y", 0.8475, 0.6906, 0.2737], ["O", 0.4694, 0.9717, 0.4377], ["O", 0.4251, 0.4687, 0.3377], ["Y", 0.8484, 0.291, 0.3275], ["Y", 0.8678, 0.5779, 0.4091], ["O", 0.3777, 0.7064, 0.3437], ["Y", 0.0864, 0.0346, 0.5359], ["O", 0.7115, 0.9319, 0.7639], ["O", 0.1352, 0.0796, 0.3454], ["Y", 0.4138, 0.6128, 0.266], ["O", 0.0601, 0.7791, 0.8358], ["O", 0.9207, 0.2015, 0.7955], ["O", 0.82, 0.8972, 0.5165], ["O", 0.8467, 0.7555, 0.3618], ["O", 0.2647, 0.2286, 0.7761], ["O", 0.7043, 0.2791, 0.7456], ["Y", 0.978, 0.2897, 0.4672], ["O", 0.4268, 0.0461, 0.789], ["O", 0.5064, 0.6847, 0.456], ["O", 0.6459, 0.6936, 0.2694], ["Y", 0.1785, 0.0009, 0.2688], ["O", 0.7426, 0.1509, 0.4942], ["Y", 0.8983, 0.9899, 0.3446], ["O", 0.9802, 0.7896, 0.5926], ["O", 0.2446, 0.7447, 0.7348], ["Y", 0.6502, 0.9193, 0.4668], ["O", 0.0379, 0.0631, 0.8497], ["Y", 0.2456, 0.554, 0.702], ["O", 0.9632, 0.199, 0.3804], ["Y", 0.3939, 0.9536, 0.538], ["O", 0.5853, 0.0002, 0.6817], ["Y", 0.7288, 0.914, 0.2288], ["Y", 0.6133, 0.2061, 0.4335], ["O", 0.5494, 0.288, 0.5042], ["O", 0.9387, 0.5187, 0.7811], ["O", 0.2281, 0.6197, 0.2332], ["O", 0.5178, 0.1484, 0.5936], ["O", 0.7188, 0.7516, 0.846], ["Y", 0.4459, 0.6612, 0.5625], ["O", 0.2816, 0.7066, 0.5195], ["O", 0.1057, 0.6732, 0.3999], ["O", 0.2111, 0.4252, 0.4334], ["Y", 0.4906, 0.6139, 0.8166], ["O", 0.2102, 0.1637, 0.4646], ["Y", 0.4964, 0.298, 0.7762], ["O", 0.0378, 0.4314, 0.8739], ["Y", 0.4209, 0.0526, 0.6712], ["O", 0.9944, 0.1814, 0.5467], ["O", 0.2469, 0.5092, 0.7913], ["O", 0.4276, 0.2181, 0.3969], ["O", 0.1864, 0.9093, 0.4975], ["O", 0.2869, 0.5121, 0.6167], ["O", 0.8763, 0.0005, 0.6659], ["O", 0.0675, 0.7729, 0.258], ["O", 0.4092, 0.7909, 0.8435], ["O", 0.7871, 0.0798, 0.2864], ["O", 0.036, 0.554, 0.6509], ["O", 0.4322, 0.2616, 0.6868], ["Y", 0.1736, 0.701, 0.3125], ["O", 0.3422, 0.108, 0.8811], ["Y", 0.6049, 0.6644, 0.3761], ["Y", 0.4709, 0.3261, 0.5964], ["O", 0.9819, 0.439, 0.5319], ["Y", 0.1909, 0.316, 0.3519], ["O", 0.6034, 0.5239, 0.7705], ["O", 0.2386, 0.17, 0.5986], ["O", 0.842, 0.3619, 0.4135], ["O", 0.9325, 0.9294, 0.2594], ["O", 0.8706, 0.6113, 0.4972], ["O", 0.5069, 0.503, 0.5398], ["Y", 0.2491, 0.0134, 0.412], ["O", 0.5178, 0.8499, 0.2488], ["Y", 0.1796, 0.0008, 0.8104], ["Y", 0.4712, 0.0001, 0.8749], ["Y", 0.7161, 0.7785, 0.7004], ["O", 0.5566, 0.8955, 0.5504], ["O", 0.7896, 0.4776, 0.3083], ["Y", 0.2901, 0.6506, 0.4328], ["Y", 0.0569, 0.3632, 0.6041], ["O", 0.2486, 0.3667, 0.2537], ["O", 0.6528, 0.7516, 0.6141], ["Y", 0.4822, 0.8743, 0.7542], ["Y", 0.4252, 0.3722, 0.4605], ["Y", 0.8201, 0.3137, 0.828], ["O", 0.3003, 0.9352, 0.3251], ["Y", 0.524, 0.9497, 0.3283], ["O", 0.0856, 0.3087, 0.692], ["O", 0.6193, 0.1819, 0.3389], ["Y", 0.8155, 0.1387, 0.7117], ["Y", 0.1426, 0.2957, 0.8263], ["H", 0.1819, 0.3402, 0.2237], ["H", 0.347, 0.2776, 0.2466], ["H", 0.1116, 0.4568, 0.273], ["H", 0.2361, 0.6825, 0.2037], ["H", 0.4016, 0.3905, 0.9005], ["H", 0.3016, 0.1263, 0.9132], ["H", 0.6535, 0.4084, 0.8934], ["H", 0.0414, 0.4346, 0.9141]]}, "structure_after_r2scan": {"lattice_angstrom": [[11.0, 0.0, 0.0], [-5.5, 9.526, 0.0], [0.0, 0.0, 23.876]], "sites_fractional": [["Mo", 0.1417, 0.6234, 0.0605], ["S", 0.8093, 0.2913, 0.9941], ["S", 0.8098, 0.2906, 0.1259], ["Mo", 0.3098, 0.958, 0.0603], ["S", 0.9755, 0.6238, 0.9949], ["S", 0.9757, 0.6223, 0.1267], ["Mo", 0.142, 0.123, 0.0606], ["S", 0.8097, 0.7885, 0.9947], ["S", 0.808, 0.789, 0.126], ["Mo", 0.3092, 0.4562, 0.0607], ["S", 0.9761, 0.123, 0.994], ["S", 0.9746, 0.1232, 0.1258], ["Mo", 0.475, 0.7889, 0.0599], ["S", 0.1439, 0.457, 0.9958], ["S", 0.1403, 0.4546, 0.1255], ["Mo", 0.4757, 0.29, 0.0606], ["S", 0.1407, 0.9552, 0.9955], ["S", 0.1437, 0.9578, 0.1266], ["Mo", 0.6415, 0.6236, 0.0605], ["S", 0.3088, 0.29, 0.9954], ["S", 0.3093, 0.2893, 0.126], ["Mo", 0.8097, 0.9561, 0.0594], ["S", 0.4752, 0.6227, 0.9945], ["S", 0.4747, 0.6234, 0.1264], ["Mo", 0.6442, 0.125, 0.06], ["S", 0.3085, 0.7905, 0.9944], ["S", 0.31, 0.7921, 0.1245], ["Mo", 0.8096, 0.4571, 0.0605], ["S", 0.4781, 0.1245, 0.9954], ["S", 0.4773, 0.1244, 0.126], ["Mo", 0.9758, 0.7893, 0.0613], ["S", 0.6421, 0.4574, 0.9953], ["S", 0.6422, 0.4569, 0.1261], ["Mo", 0.9747, 0.2892, 0.0597], ["S", 0.6421, 0.9559, 0.9942], ["S", 0.6421, 0.9572, 0.1238], ["O", 0.6827, 0.4209, 0.8554], ["Y", 0.7767, 0.0044, 0.5849], ["O", 0.0902, 0.4436, 0.3125], ["O", 0.4788, 0.6984, 0.7267], ["Y", 0.7703, 0.679, 0.5571], ["O", 0.2698, 0.8774, 0.6137], ["Y", 0.8135, 0.002, 0.8442], ["Y", 0.828, 0.6574, 0.8087], ["O", 0.6391, 0.4904, 0.4058], ["O", 0.8344, 0.2761, 0.6341], ["Y", 0.7561, 0.3285, 0.556], ["O", 0.3481, 0.4358, 0.8716], ["Y", 0.8337, 0.4721, 0.689], ["O", 0.8628, 0.7013, 0.7152], ["O", 0.3883, 0.2156, 0.2563], ["O", 0.184, 0.0022, 0.7134], ["Y", 0.555, 0.3441, 0.3251], ["Y", 0.0824, 0.685, 0.5479], ["Y", 0.1534, 0.6644, 0.8188], ["Y", 0.0845, 0.797, 0.6749], ["O", 0.6932, 0.1145, 0.8753], ["O", 0.6822, 0.899, 0.3753], ["Y", 0.2093, 0.2014, 0.6857], ["O", 0.7205, 0.4744, 0.61], ["Y", 0.8549, 0.692, 0.2767], ["O", 0.4767, 0.9739, 0.436], ["O", 0.4307, 0.4704, 0.3393], ["Y", 0.8554, 0.2934, 0.329], ["Y", 0.8758, 0.5796, 0.4122], ["O", 0.3803, 0.7083, 0.3435], ["Y", 0.0953, 0.0349, 0.5369], ["O", 0.7032, 0.9391, 0.7665], ["O", 0.1403, 0.082, 0.3459], ["Y", 0.42, 0.6129, 0.2682], ["O", 0.0579, 0.798, 0.8325], ["O", 0.9086, 0.2115, 0.7944], ["O", 0.8237, 0.8982, 0.514], ["O", 0.8531, 0.7584, 0.363], ["O", 0.2816, 0.248, 0.7756], ["O", 0.7062, 0.2944, 0.747], ["Y", 0.9858, 0.2889, 0.4697], ["O", 0.4305, 0.0687, 0.7921], ["O", 0.5102, 0.6867, 0.4551], ["O", 0.6522, 0.6928, 0.2679], ["Y", 0.184, 0.0018, 0.2705], ["O", 0.7495, 0.1528, 0.4963], ["Y", 0.9039, 0.9927, 0.3455], ["O", 0.9859, 0.8041, 0.5916], ["O", 0.2458, 0.7679, 0.7346], ["Y", 0.6539, 0.9218, 0.4654], ["O", 0.0408, 0.0845, 0.8443], ["Y", 0.2513, 0.5787, 0.6999], ["O", 0.9688, 0.1996, 0.3821], ["Y", 0.3994, 0.9556, 0.5369], ["O", 0.5764, 0.0123, 0.685], ["Y", 0.7355, 0.9145, 0.2305], ["Y", 0.6202, 0.209, 0.434], ["O", 0.5604, 0.2968, 0.5032], ["O", 0.9393, 0.5333, 0.7806], ["O", 0.2348, 0.6172, 0.2309], ["O", 0.5248, 0.1513, 0.5912], ["O", 0.7175, 0.7645, 0.8489], ["Y", 0.4498, 0.6614, 0.5611], ["O", 0.2867, 0.71, 0.5193], ["O", 0.1094, 0.6727, 0.3977], ["O", 0.2159, 0.4276, 0.4332], ["Y", 0.4881, 0.6249, 0.8171], ["O", 0.2169, 0.1686, 0.4647], ["Y", 0.5113, 0.3144, 0.7713], ["O", 0.0383, 0.4511, 0.8724], ["Y", 0.4135, 0.0575, 0.6672], ["O", 0.9988, 0.182, 0.5516], ["O", 0.2519, 0.538, 0.7901], ["O", 0.4345, 0.2207, 0.3965], ["O", 0.1931, 0.912, 0.4968], ["O", 0.288, 0.5172, 0.6169], ["O", 0.8596, 0.0058, 0.6667], ["O", 0.0733, 0.7731, 0.2556], ["O", 0.4023, 0.8124, 0.847], ["O", 0.7975, 0.0841, 0.2857], ["O", 0.0478, 0.575, 0.6483], ["O", 0.4452, 0.2767, 0.6836], ["Y", 0.1771, 0.6992, 0.3117], ["O", 0.3247, 0.1079, 0.8887], ["Y", 0.6117, 0.6662, 0.3774], ["Y", 0.4813, 0.3307, 0.5921], ["O", 0.9932, 0.4396, 0.534], ["Y", 0.1957, 0.3166, 0.3535], ["O", 0.6029, 0.5429, 0.771], ["O", 0.2504, 0.1726, 0.5981], ["O", 0.8489, 0.3633, 0.4154], ["O", 0.9384, 0.9299, 0.2596], ["O", 0.8783, 0.6048, 0.5011], ["O", 0.5124, 0.5068, 0.5378], ["Y", 0.254, 0.0166, 0.4124], ["O", 0.5226, 0.8498, 0.2482], ["Y", 0.1844, 0.0201, 0.8088], ["Y", 0.4713, 0.0225, 0.8754], ["Y", 0.7083, 0.7841, 0.7003], ["O", 0.5605, 0.8959, 0.5489], ["O", 0.7985, 0.479, 0.3086], ["Y", 0.2925, 0.6523, 0.433], ["Y", 0.0595, 0.3657, 0.6079], ["O", 0.2568, 0.3686, 0.2533], ["O", 0.6558, 0.754, 0.6126], ["Y", 0.4784, 0.8877, 0.7573], ["Y", 0.4316, 0.3759, 0.4591], ["Y", 0.8216, 0.3306, 0.8293], ["O", 0.3038, 0.9348, 0.325], ["Y", 0.5257, 0.951, 0.3293], ["O", 0.1062, 0.3287, 0.7013], ["O", 0.6264, 0.184, 0.3395], ["Y", 0.7996, 0.1424, 0.7125], ["Y", 0.1384, 0.3143, 0.8099], ["H", 0.1875, 0.3453, 0.2243], ["H", 0.3494, 0.2767, 0.2472], ["H", 0.1172, 0.4552, 0.2733], ["H", 0.2526, 0.6945, 0.2068], ["H", 0.3721, 0.3698, 0.8872], ["H", 0.266, 0.1262, 0.913], ["H", 0.6378, 0.4265, 0.8891], ["H", 0.0749, 0.4474, 0.9086]]}, "definitions": "The barrier for holes is the channel's valence edge less the insulator's, and that for electrons is the insulator's conduction edge less the channel's. By our own rule, the glass's valence edge passes over one filled level for every 20 anions, which in oxides usually puts it 0.2 to 0.7 eV under the highest, and with nitrogen can put it further. Its conduction edge passes over up to as many empty levels that are spread over fewer than ten atoms.", "notes_on_the_results": {"caveats": ["Half or more of this design's stacks partly crystallised, so its mean barriers aren't those of a wholly amorphous insulator."]}, "run_times": ["r²SCAN and HSE06 on the channel in our DFT code, 2 runs (3 to 12 atoms): 8 to 30 s each on 16 vCPUs (AMD EPYC, Intel Xeon).", "melt, quench and vibrations of the glass with PET-MAD, 6 runs (100 atoms): 794 to 1,457 s each on 4 vCPUs (AMD EPYC, Intel Xeon).", "r²SCAN relaxation of the glass in our DFT code, 6 runs (100 atoms): 71 to 793 s each on 16 vCPUs (AMD EPYC, Intel Xeon).", "levels of the glass in our DFT code, once with HSE06 and twice with dielectric-dependent PBE0, 6 runs (100 atoms): 268 to 374 s each on 16 vCPUs (AMD EPYC, Intel Xeon).", "melt and quench of the film with PET-MAD, 16 runs (122 atoms): 1,244 to 1,571 s each on 4 vCPUs (AMD EPYC).", "relaxation of the sheet on the film with PET-MAD and D3, 16 runs (158 atoms): 456 to 550 s each on 4 vCPUs (AMD EPYC).", "r²SCAN+rVV10 relaxation of the stack in our DFT code, 16 runs (158 atoms): 63 to 151 s each on 16 vCPUs (AMD EPYC)."]}